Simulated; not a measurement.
{"formula": "CuSi2P3", "space_group": "Cc", "property": "point defect", "of": {"defect": "P vacancy", "site": ["P", "4a", 0.1176, 0.0832, 0.3729]}, "method": {"name": "HSE06 supercell at one k-point, with the atoms held where r²SCAN left them after a search in PBEsol, and corrected for its size", "program": "VASP 6.6.1, with our DFT code for the band gap and the permittivities, and pydefect 0.10.1 for the correction", "known_error": "Seven anion vacancies' levels were 0.5 eV from measured ones on average."}, "notes": ["Charges from +3 to −1 were calculated, in a supercell of 48 atoms whose images lie 9.8 Å apart. There, at one mean-value k-point, away from Γ, VASP relaxed 15 defect structures with PBEsol, and then, with r²SCAN, the best at each charge that the defect held. A relaxation stops, often at its first step in the second functional, once it is predicted to gain under 4 meV more in the first or 8 meV in the second, and that gain is counted. One that runs out of steps may have up to 50 meV left. The size correction (after Kumagai and Oba) uses a static permittivity of 12.4 to 13.1 by axis, from our DFT code's perturbation theory with r²SCAN. That functional gives this crystal a direct gap of only 0.52 eV, so the permittivity is a rough one, from a coarse k-mesh that avoids the points of high symmetry. Of three sites it is on the one that is lowest at a charge of +3, by 0.63 and 0.79 eV in PBEsol. Its other charges were started only there, and on another site its levels may differ."], "caution": "Some of these results are doubtful; see the notes after them.", "structure": {"cell": {"a": 6.383, "b": 11.104, "c": 6.389, "beta": 109.06}, "sites": [["Cu", "4a", 0, 0.0859, 0], ["Si", "4a", 0.0054, 0.249, 0.497], ["Si", "4a", 0.4834, 0.0824, 0.4958], ["P", "4a", 0.1176, 0.0832, 0.3729], ["P", "4a", 0.1245, 0.2526, 0.8769], ["P", "4a", 0.1267, 0.4183, 0.374]], "relaxed_in": "r²SCAN", "starting_structure": "a calculated one from the Alexandria database"}, "values": {"host_band_gap_eV": 0.98, "stable_charges": null, "transition_levels": [{"charges": "+1/0", "above_valence_band_eV": null, "below_conduction_band_eV": null}, {"charges": "0/-1", "above_valence_band_eV": null, "below_conduction_band_eV": null}]}, "ground_state": {"method": "r²SCAN", "program": "our DFT code", "energy_above_hull_meV_per_atom": 0, "magnetic_order": "none"}, "notes_on_the_results": {"notes": ["VASP then ran HSE06 on three of the defect's structures and on the perfect cell, with the atoms held. Those are the states that were stable in r²SCAN or might become so, and the hybrid hasn't tested any other charge. The valence-band top is the perfect cell's highest level, moved by r²SCAN's step from its k-point to the true top, and the gap of 1.0 eV is HSE06's by our DFT code.", "A carrier is widely spread in the hybrid. In so small a cell its exchange with itself and the size correction then make its level too deep, so that isn't settled. In our tests such acceptors came out 0.15 to 0.35 eV deeper than measured.", "As the Fermi level rises through the gap, the defect's charge seems to go from +1 to 0, then −1. (+1/0) isn't settled, and came out 0.26 eV above the valence-band top and 0.72 eV below the conduction-band bottom. (0/−1) isn't settled, and came out 0.43 eV above the valence-band top and 0.55 eV below the conduction-band bottom.", "Counting from the valence-band top, the study from r²SCAN's energies, in the same gap, has (0/−1) at 0.12 eV. Not all of that study's levels are settled.", "At a charge of +1, its 2 nearest Si (at first 2.21 Å away) move about 0.2 Å inwards, and its 2 nearest Cu (at first 2.26 Å away) move by up to 0.1 Å outwards and 0.9 Å inwards. At a charge of 0, with one unpaired electron and 50% of the atoms' spin on two Si and two Cu, its 2 nearest Si (at first 2.21 Å away) move about 0.3 Å inwards, and its 2 nearest Cu (at first 2.26 Å away) move by 0.5 to 0.8 Å inwards. At a charge of −1, its 2 nearest Si (at first 2.21 Å away) move by 0.2 to 0.8 Å inwards, and its 2 nearest Cu (at first 2.26 Å away) move about 0.35 Å inwards.", "At a charge of +1 a carrier has a wide orbital, which in so small a cell gains up to 0.15 eV too much by exchange with itself, so it may be bound that much less.", "The remaining notes are on the crystal's structure and ground state.", "At its size, the gap in r²SCAN is typically 20 to 40% too narrow, by our tests, and can be under half the real one."]}, "run_times": {"this_property": ["Our DFT code, r²SCAN single point (12 atoms, 36 k-points): 8 s on 4 vCPUs (AMD EPYC).", "Our DFT code, HSE06 single point with band energies (12 atoms, 80 k-points, bands at 4 k-points): 1.9 min on 16 vCPUs (AMD EPYC).", "Our DFT code, r²SCAN single point with band energies (12 atoms, 100 k-points, bands at 4 k-points): 13 s on 4 vCPUs (AMD EPYC).", "Our DFT code, r²SCAN DFPT permittivity and Born charges with their ground state (12 atoms, 36 k-points): 66 s on 16 vCPUs (AMD EPYC).", "Our DFT code, r²SCAN DFPT Γ-point phonons with their ground state (12 atoms, 36 k-points): 7.7 min on 16 vCPUs (AMD EPYC).", "pydefect, finite-size charge corrections, 16 runs: 2 to 4 s each on 4 vCPUs, summing to 37 s.", "Its runs, timed or not, include those on the perfect crystal, and the semilocal search for the defect's structures."]}}